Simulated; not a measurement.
{"material": "amorphous SiO₂/largely crystalline HfO₂ with an oxide layer of 50% Lu and 50% Yb", "family": "dipole layers between amorphous silica and largely crystalline hafnia", "design": {"dopant": "Lu", "codopant": "Yb", "share": 50}, "added_cations_1e14_per_cm2": {"Lu": 3.63, "Yb": 3.63}, "method": "Learned potentials made this structure. NEP89 quenched the two films, and PET-MAD relaxed them, and then, with every mass set to 25 u, melted the middle of the stack at 5000 K, held it at 3200 K for 4.5 ps, cooled it to 1400 K in 9 ps and then to 100 K, and relaxed it. r²SCAN in VASP at 420 eV (PAW, Γ point, dipole correction) then relaxed it for up to 12 steps, towards 0.12 eV/Å. Atoms tagged 0 stayed where the potentials put them, and those tagged 2 moved as one body. A threshold shift is the vacuum step of a blank, which is the same stack with a layer of HfO₂, less this stack's. The learned potential is poor for open 4f shells, so it melted Lu in place of Yb, and only the DFT relaxation tells the two apart. There Yb is trivalent, with its 4f electrons held in the core, so their levels are left out of the gap. Our DFT code has no PAW file of Eu, Gd or Yb with 4f in the core, so VASP calculated these cells. The undoped ones are our DFT code's.", "check_against_measurements": "This method missed its check: for six elements, differences between mean shifts were 0.32 V off, where 0.25 was allowed and predicting no change gives 0.44. That supports a large change's direction, and not its size. The other quantities are unchecked. No measured shift was compared for Lu. No measured shift was compared for Yb.", "limits": "There is no silicon channel, gate metal or fixed charge, and the layer was put at the interface by hand. The potentials have no explicit long-range electrostatics. PET-MAD's energies favour large dipoles more than r²SCAN's do, so it probably exaggerates differences between layers. The slab's free faces can set its gap. The melt's height is fixed by an assumed volume for each oxide, which the added thickness mostly repeats.", "note": "This is one small glass. Its step scatters from glass to glass by 0.6 to 1.2 V, depending on the layer, so only the mean of many is a prediction. A state's shares are of its weight inside VASP's PAW spheres, and another division would give other shares.", "zero_of_the_shifts": "The blank only adds HfO₂ to HfO₂, which should shift nothing, yet its vacuum step lies 0.26 ± 0.05 V from that of the stack with no layer, for an unknown cause. So the zero of these shifts is unsure by about that much, and those from the blank were mostly more negative than the measured ones.", "threshold_shift_of_all_cells_V": {"mean": -0.288, "standard_error": 0.083, "cells": 128, "mean_from_the_stack_with_no_layer": -0.023}, "r2SCAN": {"vacuum_step_hafnia_less_silica_eV": -0.836, "slab_gap_eV": 3.735, "highest_filled_state_shares": {"O": 0.89, "Si": 0.0, "Hf": 0.09, "Yb": 0.01, "Lu": 0.0}, "lowest_empty_state_shares": {"O": 0.23, "Si": 0.02, "Hf": 0.41, "Yb": 0.29, "Lu": 0.05}, "threshold_shift_V": -0.08, "largest_force_left_eV_per_angstrom": 0.212, "dopants": {"Lu": {"effective_coordination_number": 5.56, "oxygen_bond_angstrom": 2.204, "share_of_its_oxygens_on_Si": 0.64, "share_of_its_oxygens_on_Hf": 0.5}, "Yb": {"effective_coordination_number": 4.68, "oxygen_bond_angstrom": 2.152, "share_of_its_oxygens_on_Si": 0.6, "share_of_its_oxygens_on_Hf": 0.45}}, "Si_O_Si_bridges": 38, "oxygens_on_one_Si": 20, "O_O_bonds": 0}, "structure_from_the_learned_potentials": {"cell_angstrom": [10.5, 10.5, 30.0], "elements": "O O O O O O O O O O Si O O Si O Si O Si Si Si O O Si O Si Si O O O O O O O O O Si Si Si Si O O O O Si Si Si Si O O O O O O Si O Si Si Si O Si Si O O O Si O O O O O O O O O Hf O O Hf O O O O Hf Hf O Hf Hf O O O O O O O Hf Hf Hf O O O Hf O O O O Hf O O O O O Hf Hf O O O O Hf O O O Hf Hf O O Hf Hf O O O Hf O Hf O O Hf Hf O Hf O Hf O O O O Yb O Lu O O O O O O Lu O O Lu O Yb Yb Lu Yb O", "tags": "11111101011001100110110011000111111010000000110010101101010001010100000021221212222211112112111112211221111222121222221121212211222221111121221111111111111111111111", "positions_angstrom": [[7.931, 10.247, 18.612], [10.044, 4.13, 10.834], [9.016, 9.315, 11.04], [0.504, 0.394, 11.133], [6.232, 2.723, 16.818], [0.217, 0.265, 15.827], [4.453, 9.65, 7.17], [9.846, 1.315, 13.458], [8.537, 1.467, 6.721], [3.11, 6.807, 12.863], [9.659, 1.276, 15.107], [7.376, 3.233, 5.408], [0.946, 4.693, 7.41], [6.751, 6.855, 16.1], [5.886, 0.253, 11.032], [6.876, 3.673, 9.332], [5.668, 2.308, 6.933], [5.381, 9.499, 11.925], [1.087, 3.697, 10.722], [7.638, 4.477, 6.449], [7.53, 4.671, 10.404], [6.994, 2.118, 9.763], [7.037, 1.801, 6.194], [3.736, 7.984, 9.229], [1.773, 7.655, 15.976], [10.026, 10.125, 10.021], [4.227, 7.091, 6.822], [0.634, 2.072, 7.002], [2.06, 8.692, 7.304], [0.74, 8.02, 11.538], [4.06, 1.632, 15.16], [4.402, 5.907, 10.776], [9.522, 7.956, 13.474], [1.315, 2.693, 12.048], [8.97, 6.595, 11.35], [10.15, 5.696, 7.434], [9.676, 7.989, 11.866], [1.544, 3.213, 7.74], [5.978, 0.838, 9.581], [6.539, 0.26, 5.817], [0.088, 8.867, 9.136], [5.784, 6.479, 8.799], [7.687, 3.846, 7.947], [4.573, 2.698, 8.059], [3.303, 5.556, 11.856], [4.953, 7.192, 9.993], [0.469, 8.68, 7.554], [9.09, 5.178, 6.309], [5.746, 8.142, 11.032], [5.279, 3.87, 8.974], [3.831, 4.449, 12.926], [10.352, 9.984, 6.778], [2.014, 4.965, 11.065], [0.652, 1.222, 12.5], [9.738, 0.863, 8.908], [6.507, 3.801, 15.523], [5.798, 6.813, 7.192], [9.017, 5.325, 10.39], [4.536, 1.378, 9.015], [9.944, 0.983, 7.308], [3.575, 8.362, 7.64], [7.288, 5.291, 15.728], [6.461, 5.6, 6.363], [8.098, 7.765, 16.051], [6.073, 9.755, 7.033], [6.097, 9.732, 13.337], [9.519, 5.755, 8.927], [6.605, 8.215, 6.881], [3.15, 3.108, 7.399], [6.627, 10.364, 8.449], [1.504, 2.949, 9.327], [10.481, 7.232, 7.037], [4.599, 1.091, 22.774], [9.931, 5.184, 20.806], [1.096, 7.812, 24.164], [1.094, 9.066, 22.581], [1.209, 7.146, 19.432], [6.345, 5.228, 23.063], [2.816, 9.75, 20.52], [1.099, 6.34, 22.776], [6.345, 3.853, 24.534], [8.092, 9.068, 22.581], [9.846, 5.229, 23.064], [4.598, 2.56, 24.165], [9.798, 2.622, 20.303], [8.082, 3.677, 20.44], [0.855, 8.961, 20.282], [7.004, 2.321, 19.518], [8.096, 6.343, 22.774], [0.789, 10.161, 18.712], [1.136, 4.484, 18.669], [1.099, 3.815, 22.584], [6.606, 7.714, 20.406], [6.345, 10.26, 20.967], [1.011, 3.503, 20.56], [2.772, 5.864, 19.132], [2.635, 0.679, 18.908], [2.848, 1.413, 24.591], [2.846, 3.854, 24.542], [8.073, 5.12, 18.921], [6.338, 1.003, 18.264], [9.841, 1.414, 24.591], [2.848, 6.664, 24.592], [6.471, 4.86, 21.022], [3.79, 9.62, 12.001], [4.056, 3.056, 16.931], [4.13, 4.643, 18.183], [6.346, 9.104, 24.539], [8.097, 1.096, 22.765], [4.596, 6.343, 22.772], [2.617, 5.042, 20.87], [9.844, 10.478, 23.064], [4.716, 8.676, 17.108], [6.345, 6.662, 24.591], [9.846, 6.664, 24.59], [4.602, 9.067, 22.579], [4.593, 3.816, 22.583], [2.846, 10.478, 23.064], [5.382, 7.272, 15.295], [3.012, 7.082, 16.893], [1.095, 1.091, 22.781], [4.883, 8.81, 20.548], [4.598, 7.812, 24.163], [9.795, 10.003, 20.991], [2.846, 9.105, 24.533], [8.096, 2.562, 24.16], [9.874, 6.042, 18.936], [1.417, 6.392, 15.0], [8.096, 3.82, 22.578], [6.351, 1.411, 24.588], [8.095, 7.813, 24.165], [9.844, 3.856, 24.535], [6.348, 10.476, 23.063], [4.184, 7.203, 19.528], [4.948, 4.317, 15.462], [0.821, 3.799, 16.699], [8.014, 9.205, 20.393], [5.786, 10.192, 16.447], [1.096, 2.564, 24.168], [6.942, 2.857, 14.334], [2.847, 5.226, 23.068], [9.841, 9.105, 24.536], [4.39, 1.648, 18.344], [0.322, 8.048, 16.552], [10.096, 5.391, 16.929], [6.036, 5.89, 19.325], [3.051, 9.797, 17.32], [2.319, 0.326, 15.678], [8.299, 0.611, 15.661], [2.08, 2.103, 17.274], [1.882, 0.743, 13.466], [10.026, 2.773, 15.656], [2.423, 3.918, 15.46], [9.333, 8.003, 19.218], [9.442, 9.567, 17.239], [2.222, 2.034, 20.218], [2.432, 8.774, 14.968], [6.356, 0.748, 14.704], [6.156, 7.158, 17.59], [9.691, 6.714, 15.141], [2.184, 8.725, 12.776], [3.668, 5.92, 14.799], [3.048, 2.723, 13.703], [5.161, 9.722, 18.807]]}, "structure_after_r2SCAN": {"cell_angstrom": [10.5, 10.5, 30.0], "elements": "O O O O O O O O O O Si O O Si O Si O Si Si Si O O Si O Si Si O O O O O O O O O Si Si Si Si O O O O Si Si Si Si O O O O O O Si O Si Si Si O Si Si O O O Si O O O O O O O O O Hf O O Hf O O O O Hf Hf O Hf Hf O O O O O O O Hf Hf Hf O O O Hf O O O O Hf O O O O O Hf Hf O O O O Hf O O O Hf Hf O O Hf Hf O O O Hf O Hf O O Hf Hf O Hf O Hf O O O O Yb O Lu O O O O O O Lu O O Lu O Yb Yb Lu Yb O", "tags": "11111101011001100110110011000111111010000000110010101101010001010100000021221212222211112112111112211221111222121222221121212211222221111121221111111111111111111111", "positions_angstrom": [[7.626, 9.692, 18.498], [9.985, 4.092, 10.823], [8.933, 9.302, 11.006], [0.472, 0.335, 11.103], [5.929, 2.351, 16.759], [-0.018, -0.045, 15.752], [4.453, 9.65, 7.17], [9.722, 1.13, 13.399], [8.537, 1.467, 6.721], [3.079, 6.717, 12.824], [9.424, 0.96, 15.028], [7.376, 3.233, 5.408], [0.946, 4.693, 7.41], [6.505, 6.505, 16.076], [5.925, 0.173, 11.004], [6.876, 3.673, 9.332], [5.668, 2.308, 6.933], [5.274, 9.445, 11.848], [1.026, 3.648, 10.729], [7.638, 4.477, 6.449], [7.503, 4.672, 10.406], [6.982, 2.119, 9.776], [7.037, 1.801, 6.194], [3.736, 7.984, 9.229], [1.556, 7.418, 15.795], [9.978, 10.1, 10.007], [4.227, 7.091, 6.822], [0.634, 2.072, 7.002], [2.06, 8.692, 7.304], [0.608, 7.999, 11.608], [3.85, 1.302, 15.172], [4.336, 5.829, 10.718], [9.274, 7.904, 13.485], [1.217, 2.626, 12.049], [8.906, 6.574, 11.34], [10.15, 5.696, 7.434], [9.534, 7.987, 11.892], [1.544, 3.213, 7.74], [5.978, 0.838, 9.581], [6.539, 0.26, 5.817], [0.088, 8.867, 9.136], [5.784, 6.479, 8.799], [7.687, 3.846, 7.947], [4.573, 2.698, 8.059], [3.248, 5.471, 11.81], [4.914, 7.135, 9.987], [0.469, 8.68, 7.554], [9.09, 5.178, 6.309], [5.694, 8.06, 11.046], [5.279, 3.87, 8.974], [3.695, 4.321, 12.865], [10.352, 9.984, 6.778], [1.929, 4.939, 11.036], [0.559, 1.14, 12.48], [9.738, 0.863, 8.908], [6.168, 3.454, 15.496], [5.798, 6.813, 7.192], [8.992, 5.316, 10.378], [4.536, 1.378, 9.015], [9.944, 0.983, 7.308], [3.575, 8.362, 7.64], [6.936, 4.917, 15.762], [6.461, 5.6, 6.363], [7.881, 7.363, 16.036], [6.073, 9.755, 7.033], [5.825, 9.593, 13.338], [9.519, 5.755, 8.927], [6.605, 8.215, 6.881], [3.15, 3.108, 7.399], [6.627, 10.364, 8.449], [1.504, 2.949, 9.327], [10.481, 7.232, 7.037], [4.282, 0.474, 22.635], [9.618, 4.617, 20.692], [0.78, 7.195, 24.025], [0.777, 8.449, 22.442], [0.934, 6.625, 19.353], [6.028, 4.611, 22.924], [2.507, 9.222, 20.46], [0.782, 5.724, 22.637], [6.028, 3.236, 24.395], [7.776, 8.451, 22.442], [9.529, 4.612, 22.925], [4.281, 1.944, 24.026], [9.477, 2.068, 20.124], [7.803, 3.184, 20.31], [0.534, 8.436, 20.171], [6.741, 1.832, 19.399], [7.779, 5.727, 22.635], [0.537, 9.66, 18.623], [0.81, 3.993, 18.595], [0.783, 3.198, 22.445], [6.304, 7.183, 20.272], [6.043, 9.712, 20.81], [0.67, 2.931, 20.434], [2.458, 5.318, 19.127], [2.425, 0.11, 18.872], [2.531, 0.796, 24.452], [2.529, 3.237, 24.403], [7.813, 4.63, 18.786], [6.003, 0.448, 18.293], [9.525, 0.797, 24.452], [2.531, 6.048, 24.453], [6.17, 4.328, 20.873], [3.686, 9.629, 11.776], [3.788, 2.617, 16.922], [3.847, 4.233, 18.105], [6.029, 8.488, 24.4], [7.78, 0.479, 22.626], [4.28, 5.726, 22.633], [2.298, 4.437, 20.792], [9.527, 9.861, 22.926], [4.431, 8.307, 16.944], [6.028, 6.045, 24.452], [9.529, 6.047, 24.451], [4.286, 8.45, 22.44], [4.277, 3.199, 22.444], [2.529, 9.862, 22.925], [5.17, 6.957, 15.216], [2.797, 6.798, 16.686], [0.778, 0.474, 22.642], [4.586, 8.239, 20.449], [4.281, 7.195, 24.024], [9.479, 9.46, 20.872], [2.53, 8.488, 24.394], [7.779, 1.945, 24.021], [9.605, 5.539, 18.824], [1.213, 6.185, 14.774], [7.78, 3.203, 22.439], [6.034, 0.794, 24.449], [7.779, 7.196, 24.026], [9.528, 3.239, 24.396], [6.032, 9.859, 22.924], [3.866, 6.614, 19.55], [4.59, 3.935, 15.38], [0.572, 3.411, 16.606], [7.719, 8.647, 20.262], [5.55, 9.852, 16.443], [0.779, 1.947, 24.029], [6.61, 2.563, 14.261], [2.53, 4.609, 22.929], [9.524, 8.488, 24.397], [4.109, 1.211, 18.327], [0.104, 7.766, 16.4], [9.948, 5.081, 16.798], [5.741, 5.377, 19.18], [2.768, 9.45, 17.158], [2.063, 0.096, 15.607], [8.067, 0.261, 15.542], [1.843, 1.731, 17.172], [1.776, 0.635, 13.445], [9.701, 2.44, 15.65], [2.112, 3.601, 15.346], [9.09, 7.484, 19.157], [9.235, 9.224, 17.141], [1.896, 1.491, 20.096], [2.223, 8.579, 14.838], [6.096, 0.507, 14.765], [5.838, 6.805, 17.539], [9.505, 6.466, 14.991], [2.177, 8.647, 12.68], [3.448, 5.654, 14.724], [3.036, 2.541, 13.69], [4.718, 9.226, 18.73]]}, "run_times": ["melt and quench of 2 cells with the learned potential PET-MAD, 64 runs (164 atoms): 2,031 to 5,452 s each on 4 vCPUs (AMD EPYC, Intel Xeon).", "r²SCAN relaxation in VASP, 128 runs (164 atoms): 2,058 to 8,592 s each on 16 vCPUs (AMD EPYC, Intel Xeon).", "HSE06 single point in VASP, 4 runs (164 atoms): 1,301 to 2,022 s each on 16 vCPUs (AMD EPYC, Intel Xeon)."]}